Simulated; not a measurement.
{"formula": "B2S2O9", "space_group": "C2", "property": "point defect", "of": {"defect": "B vacancy"}, "method": {"name": "r²SCAN+rVV10 supercell at one k-point, searched from several starting structures in PBEsol, corrected for its size, and set against HSE06's band edges", "program": "VASP 6.6.1, with our DFT code for the band edges and the permittivity, and pydefect 0.10.1 for the correction"}, "notes": ["Charges from +3 to −3 were calculated, in a supercell of 104 atoms whose images lie 11.0 Å apart. There, at one mean-value k-point, away from Γ, VASP relaxed 58 defect structures with PBEsol, and then, with r²SCAN+rVV10, the best at each charge that the defect held. A relaxation stops, often at its first step in the second functional, once it is predicted to gain under 4 meV more in the first or 8 meV in the second, and that gain is counted. One that runs out of steps may have up to 50 meV left. The size correction (after Kumagai and Oba) uses a static permittivity of 3.5 to 6.2 by axis.", "Each charge's spin was chosen at a k-point that splits degenerate levels, and in PBEsol unless another came close there, so a higher one may be the true one. Only the nearest neighbours are listed, so longer bonds may be left out.", "The remaining notes are on the crystal's structure and ground state.", "The gap in r²SCAN+rVV10 is typically 20 to 30% too narrow, by our tests."], "caution": "Some of these results are doubtful; see the notes after them.", "structure": {"cell": {"a": 7.769, "b": 4.151, "c": 8.459, "beta": 95.16}, "sites": [["B", "4c", 0.0019, 0, 0.8536], ["S", "4c", 0.1679, 0.4986, 0.7291], ["O", "2a", 0, 0.8552, 0], ["O", "4c", 0.0361, 0.7659, 0.7253], ["O", "4c", 0.1321, 0.2671, 0.8615], ["O", "4c", 0.166, 0.1614, 0.208], ["O", "4c", 0.1685, 0.3501, 0.5798]], "relaxed_in": "r²SCAN+rVV10", "starting_structure": "a calculated one from the Materials Project"}, "values": {"stable_charges": null, "transition_levels": null, "formation_energy_with_fermi_level_at_valence_band_top_eV": null, "formation_energy_with_fermi_level_in_mid_gap_eV": null}, "ground_state": {"method": "r²SCAN+rVV10", "program": "our DFT code", "energy_above_hull_meV_per_atom": 0, "magnetic_order": "none"}, "notes_on_the_results": {"notes": ["The band edges are HSE06's, by our DFT code, 9.1 eV apart. Aligned by the mean electrostatic potential, HSE06's valence-band top lies 0.86 eV below r²SCAN+rVV10's, and its conduction-band bottom 0.61 eV above r²SCAN+rVV10's, whose gap is 7.62 eV with the supercell's settings. Unless it is said below, a deep level stays put while those edges move, so its depth changes by that edge's shift.", "The defect's levels aren't settled, since at a charge of −1 a run didn't finish or didn't settle.", "The study goes on without counting those runs of the defect, so none of the numbers below is settled. As the Fermi level rises through the gap, the defect's charge goes from +3 to +2, then +1, then 0, then −1, then −2, then −3. (+3/+2) lies 0.17 eV above the valence-band top and 8.92 eV below the conduction-band bottom. (+2/+1) lies 0.56 eV above the valence-band top and 8.54 eV below the conduction-band bottom. (+1/0) lies 1.22 eV above the valence-band top and 7.87 eV below the conduction-band bottom. (0/−1) lies 2.40 eV above the valence-band top and 6.69 eV below the conduction-band bottom. (−1/−2) lies 3.39 eV above the valence-band top and 5.70 eV below the conduction-band bottom. (−2/−3) lies 4.92 eV above the valence-band top and 4.17 eV below the conduction-band bottom.", "At a charge of −3, its 4 nearest O (at first 1.38 to 1.52 Å away) move by 0.2 to 0.4 Å outwards. At a charge of −2, with one unpaired electron and 83% of the atoms' spin on one O, its 4 nearest O (at first 1.38 to 1.52 Å away) move about 0.25 Å outwards. At a charge of −1, one O atom nearby moves 1.4 Å towards the site, and then has 1 B at 1.47 Å and 1 S at 1.51 Å, while 3 other O atoms move 0.7 to 1.4 Å, and two O have formed a bond of 1.44 Å. At a charge of 0, with one unpaired electron and 73% of the atoms' spin on three O, its 4 nearest O (at first 1.38 to 1.52 Å away) move by up to 0.3 Å outwards and 0.2 Å inwards, and two O have formed a bond of 1.47 Å. At a charge of +1, with two unpaired electrons and 80% of the atoms' spin on five O, one O atom nearby moves 1.4 Å towards the site, and then has 1 B at 1.44 Å and 1 S at 1.54 Å, while 3 other O atoms move 0.7 to 1.4 Å, and two O have formed a bond of 1.36 Å.", "Formation energy, not settled: 1.49 eV with the Fermi level in mid-gap (2.84 eV at the valence-band top and −11.78 eV at the conduction-band bottom), under the conditions of growth that favour the defect most, with a chemical potential, counted from the element at 0 K, of −5.26 eV for B, in equilibrium with O₂ gas at 1000 K and 1 bar and solid SO₃ from the Materials Project. Under the conditions that favour it least, it costs 1.37 eV more. Where the energy is below zero, the defect would form until it had moved the Fermi level.", "At a charge of −3 the defect can capture a hole from the valence-band top, which frees 4.92 eV. Its luminescence isn't settled, since its levels aren't, so these numbers are only for information. The atoms then move, by 4.3 amu^½ Å in mass-weighted distance, and give 1.42 eV to phonons, so the emission peaks at 3.50 eV. Of that relaxation, 0.22 eV is the correction for the cell's size, mostly for the ions' polarisation beyond it. The motion and its forces are only those within the cell. By the forces that set off that motion, the phonons' mean energy is 81 meV, and so the Huang–Rhys factor is 18. That makes the band 0.80 eV wide at half its height in the cold, and 0.83 eV at 300 K. The two states' parabolas cross 2.2 eV up, which is the classical barrier to capture without light. Any error in HSE06's gap passes into these energies.", "At a charge of −1 at least one starting structure didn't settle, or rearranged the whole cell, and is left out. At a charge of −1 or above, the vacancy's holes can bond the anions around it in many ways. So further starting structures brought those anions together, or moved one towards the empty site. The most promising new structures, if any, were also relaxed in r²SCAN+rVV10, and count where it finds them clearly lower. A still lower one isn't ruled out. That near the valence-band top, and at so high a charge, (+3/+2) may not lie in the gap at all, given the error of the correction for the cell's size."], "on_the_method": {"known_error": "This sort of defect wasn't checked systematically, but donors' levels deeper than 0.1 eV were 0.4 eV from measured ones on average, and anion vacancies' 0.6 eV; formation energies were 0.5 eV off for Schottky and Frenkel pairs, nearly all in halides, and a like calculation of neutral oxygen vacancies was 0.8 eV off."}}, "run_times": {"this_property": ["Our DFT code, r²SCAN single point, 2 runs (13 atoms): 8 s (72 k-points) and 19 s (300 k-points) on 4 vCPUs (AMD EPYC).", "Our DFT code, r²SCAN single point with band energies (13 atoms, 72 k-points, bands at 118 k-points): 10 s on 16 vCPUs (AMD EPYC).", "Our DFT code, r²SCAN single point with band energies, 3 runs (13 atoms): from 11 s (72 k-points, bands at 20 k-points) to 21 s (144 k-points, bands at 4 k-points) on 4 vCPUs, summing to 43 s.", "Our DFT code, HSE06 single point with band energies (13 atoms, 50 k-points, bands at 3 k-points): 24 s on 16 vCPUs (AMD EPYC).", "Our DFT code, r²SCAN DFPT Γ-point phonons, permittivity and Born charges with their ground state (13 atoms, 72 k-points, further k-points of its own for the field's response): 39 s on 4 vCPUs (AMD EPYC 9R45).", "pydefect, finite-size charge corrections, 63 runs: 2 to 3 s each on 4 vCPUs, summing to 2.4 min.", "Its runs, timed or not, include those on the perfect crystal, and any on an element, but not those behind its hull of competing phases."]}}